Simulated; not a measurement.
{"formula": "Ni3Te4Se2", "space_group": "C2/m", "property": "plasma frequency and Fermi velocity", "method": {"name": "r²SCAN", "program": "The DFT code and BoltzTraP2 26.3.1", "known_error": "In our tests on 28 metals, its plasma frequencies missed the measured ones by 13% in the median and were mostly too high, most of all in the magnets Fe and FeSn, at 1.7 and 2.6 times the measured."}, "notes": ["BoltzTraP2 interpolated the bands from 2286 irreducible k-points. The sums over the Fermi surface are at 300 K, without spin–orbit coupling. The plasma frequency is Drude's, unscreened. All electrons are taken to have one mean free path λ, which isn't calculated. Correlations that make electrons heavier are left out."], "structure": {"cell": {"a": 19.159, "b": 3.792, "c": 5.233, "beta": 92.91}, "sites": [["Ni", "2a", 0, 0, 0], ["Ni", "4i", 0.3401, 0, 0.5278], ["Te", "4i", 0.2188, 0, 0.7356], ["Te", "4i", 0.453, 0, 0.2777], ["Se", "4i", 0.117, 0, 0.2132]], "relaxed_in": "r²SCAN", "starting_structure": "a calculated one from the Open Quantum Materials Database"}, "values": {"plasma_frequency_eV": 3.72, "rms_fermi_velocity_1e5_m_per_s": 4.62, "resistivity_times_mean_free_path_1e-16_ohm_m2": 17.4, "lowest_plasma_frequency_eV": 3.09, "highest_plasma_frequency_eV": 4.19, "resistivity_times_mean_free_path_along_best_axis_1e-16_ohm_m2": 14.1, "resistivity_times_mean_free_path_along_worst_axis_1e-16_ohm_m2": 23.7}, "ground_state": {"method": "r²SCAN", "program": "dft", "energy_above_hull_meV_per_atom": 27, "magnetic_order": "none"}, "notes_on_the_results": {"notes": ["The plasma frequency is 4.19 eV at 35° from c, 3.80 along b and 3.09 at 23° from [101], with a root mean square of 3.72. On their own k-mesh, these sums have 0.52 states per eV and atom at the Fermi level.", "The resistivity times λ is 14.1 × 10⁻¹⁶ Ω m² at 32° from c, 16.8 along b and 23.7 at 20° from [101], with a harmonic mean of 17.4."]}, "run_times": {"this_property": ["r²SCAN single point with band energies, 8 runs (9 atoms, 288 k-points): from 14 s (bands at 111 k-points) to 44 s (bands at 1,143 k-points) on 16 vCPUs (AMD EPYC), summing to 3.4 min.", "BoltzTraP2, band interpolation and Boltzmann transport, 4 runs (9 atoms, 6 bands): from 4 s (111 irreducible k-points) to 23 s (2,286 irreducible k-points) on 4 vCPUs (Intel Xeon), summing to 36 s.", "Together these used 57 vCPU-minutes."]}}